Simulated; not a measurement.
{"formula": "BaSr4Al9", "space_group": "R-3m", "property": "plasma frequency and Fermi velocity", "method": {"name": "r²SCAN", "program": "The DFT code and BoltzTraP2 26.3.1", "known_error": "In our tests on 28 metals, its plasma frequencies missed the measured ones by 13% in the median and were mostly too high, most of all in the magnets Fe and FeSn, at 1.7 and 2.6 times the measured."}, "notes": ["BoltzTraP2 interpolated the bands from 1456 irreducible k-points. The sums over the Fermi surface are at 300 K, without spin–orbit coupling. The plasma frequency is Drude's, unscreened. All electrons are taken to have one mean free path λ, which isn't calculated. Correlations that make electrons heavier are left out."], "structure": {"cell": {"a": 5.895, "c": 35.868}, "sites": [["Ba", "3a", 0, 0, 0], ["Sr", "6c", 0, 0, 0.1829], ["Sr", "6c", 0, 0, 0.2822], ["Al", "3b", 0, 0, 0.5], ["Al", "6c", 0, 0, 0.3778], ["Al", "18h", 0.1625, 0.8375, 0.1016]], "relaxed_in": "r²SCAN", "starting_structure": "a calculated one, made by putting other elements into a structure from the Materials Project or the Crystallography Open Database and relaxing it with the learned potential PET-OMat"}, "values": {"plasma_frequency_eV": 3.04, "rms_fermi_velocity_1e5_m_per_s": 4.62, "resistivity_times_mean_free_path_1e-16_ohm_m2": 26.5, "lowest_plasma_frequency_eV": 1.61, "highest_plasma_frequency_eV": 3.55, "resistivity_times_mean_free_path_along_best_axis_1e-16_ohm_m2": 20.3, "resistivity_times_mean_free_path_along_worst_axis_1e-16_ohm_m2": 68.3}, "ground_state": {"method": "r²SCAN", "program": "dft", "energy_above_hull_meV_per_atom": 0, "magnetic_order": "none"}, "notes_on_the_results": {"notes": ["The plasma frequency is 3.55 eV in the ab plane and 1.61 along c, with a root mean square of 3.04. On their own k-mesh, these sums have 0.43 states per eV and atom at the Fermi level.", "The resistivity times λ is 20.3 × 10⁻¹⁶ Ω m² in the ab plane and 68.3 along c, with a harmonic mean of 26.5."]}, "run_times": {"this_property": ["r²SCAN single point with band energies, 9 runs (14 atoms, 196 k-points): from 8 s (bands at 35 k-points) to 54 s (bands at 1,456 k-points) on 16 vCPUs (AMD EPYC), summing to 3.9 min.", "BoltzTraP2, band interpolation and Boltzmann transport, 5 runs (14 atoms, 6 bands): from 3 s (35 irreducible k-points) to 15 s (1,456 irreducible k-points) on 4 vCPUs (AMD EPYC), summing to 29 s.", "Together these used 64 vCPU-minutes."]}}